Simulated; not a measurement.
{"formula": "Sr2MnF6", "space_group": "P4_2/mnm", "property": "Bader charges", "method": {"name": "r²SCAN+U (U = 1.7 eV on Mn), with Bader's analysis of the density", "program": "our DFT code", "known_error": "In our tests on over 100 crystals, our DFT code's and VASP's mean charges of an element differed by 0.01 e in the median, and by about 0.3 e at most, in perchlorates, where our DFT code's match a calculation with all the electrons."}, "notes": ["A Bader charge is not an oxidation state: in a salt it's usually smaller, and in an alloy it also counts how the atoms share the space.", "Our own script averages the atoms' charges, and gives any maximum of the density on a bond between two like atoms of a non-metal or metalloid to those atoms.", "The remaining notes are on the crystal's structure and ground state.", "In our tests on five chlorides and bromides, the gap in r²SCAN with a U was up to 1.5 eV too narrow. We have tested no fluoride, whose gap may be several eV too narrow.", "r²SCAN+U can choose the wrong magnetic order, or give one to a crystal that really has none."], "caution": "The crystal's structure or ground state is in some doubt; see the notes after the results.", "values": {"mean_charges_e": {"Sr": 1.72, "Mn": 1.66, "F": -0.85}, "mean_basin_volumes_Å3": {"Sr": 17.6, "Mn": 10.4, "F": 18.0}}, "structure": {"cell": {"a": 5.299, "c": 10.972}, "sites": [["Sr", "4e", 0, 0, 0.3345], ["Mn", "2a", 0, 0, 0], ["F", "4f", 0.2849, 0.2849, 0], ["F", "8j", 0.318, 0.318, 0.3485]], "relaxed_in": "r²SCAN+U (U = 1.7 eV on Mn)", "starting_structure": "a calculated one from the Alexandria database"}, "ground_state": {"method": "r²SCAN+U", "program": "our DFT code", "energy_above_hull_meV_per_atom": 104, "magnetic_order": "ferromagnetic", "kind_of_order_is_decided_in_this_method": false}, "notes_on_the_results": {"notes": ["The remaining notes are on the crystal's structure and ground state.", "The magnetic order is undecided, since the lowest states are too close to rank with confidence.", "The gap depends on the order: in r²SCAN+U and on the same k-points, another state, with opposed spins and no net moment, has a gap that is 0.18 eV wider."]}, "run_times": {"this_property": ["Our DFT code, r²SCAN+U single point with Bader charges (18 atoms, 128 k-points, spin-polarised): 65 s on 4 vCPUs (AMD EPYC)."]}}